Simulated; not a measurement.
{"formula": "CoMnO4", "space_group": "C2/c", "property": "magnetic ordering temperature, exchange couplings and magnons", "method": {"name": "r²SCAN+U (U = 2.3 eV on Co and 1.7 eV on Mn) fit to collinear orders' energies, with a classical Monte Carlo", "program": "The DFT code and UppASD 6.0.2", "known_error": "On oxides and fluorides with a U it was mostly too low, and came within a quarter of the measured ordering temperature for 7 of 9 in our first test but only 1 of 11 in a second, where it gave 0.1 to 2 times the measured one, and it was far too high for a ferromagnetic iodide."}, "notes": ["These values belong to the calculated collinear order, which may well not be the real one, and another order would have others.", "The couplings are from the energies of collinear orders, with the relaxed crystal held. 61 runs were made, in cells of up to 48 atoms. The k-meshes have 16 to 32 points.", "The model leaves out anisotropy, which can hold a collinear order against a small gain.", "The Curie–Weiss temperature is much rougher than an ordering temperature, and can have the wrong sign where couplings compete.", "A coupling's neighbours are the number of such pairs that an atom of its first site has, on average.", "With a U the couplings and magnons may still be too strong. Classical spins order too low, which can hide that in the temperature.", "The remaining notes are on the crystal's structure and ground state.", "In our tests on oxides, the gap in r²SCAN with a U missed measured ones by 0.5 eV on average, and was about as often too wide as too narrow.", "r²SCAN+U can choose the wrong magnetic order, or give one to a crystal that really has none.", "With a U, an order of the d orbitals can distort a crystal far more than it really does."], "caution": "Some of these results are doubtful; see the notes after them.", "structure": {"cell": {"a": 7.929, "b": 7.902, "c": 5.622, "beta": 133.99}, "sites": [["Co", "4a", 0, 0, 0], ["Mn", "4c", 0.25, 0.25, 0], ["O", "8f", 0.0044, 0.2358, 0.5301], ["O", "8f", 0.2183, 0.0111, 0.9699]], "relaxed_in": "r²SCAN+U (U = 2.3 eV on Co and 1.7 eV on Mn)", "starting_structure": "a calculated one from the Materials Project"}, "values": {"neel_temperature_K": null, "mean_field_temperature_K": null, "curie_weiss_temperature_K": 43, "model_keeps_the_order": false, "magnon_bandwidth_meV": null, "mean_spins_with_what_they_induce_μB": {"Co": 1.0, "Mn": 3.0}, "chief_couplings": [{"pair": "Co–Mn", "distance_Å": 2.8, "neighbours": 2, "spins": "parallel", "J_meV": 11.1}, {"pair": "Co–Mn", "distance_Å": 2.83, "neighbours": 2, "spins": "half opposed", "J_meV": -2.4}, {"pair": "Co–Mn", "distance_Å": 4.89, "neighbours": 2, "spins": "half opposed", "J_meV": 0.37}, {"pair": "Co–Mn", "distance_Å": 4.89, "neighbours": 2, "spins": "opposed", "J_meV": -0.17}, {"pair": "Co–Mn", "distance_Å": 6.25, "neighbours": 2, "spins": "parallel", "J_meV": 0.2}, {"pair": "Co–Co", "distance_Å": 2.81, "neighbours": 2, "spins": "half opposed", "J_meV": -2.4}, {"pair": "Co–Co", "distance_Å": 5.6, "neighbours": 2, "spins": "parallel", "J_meV": -2.5}, {"pair": "Co–Co", "distance_Å": 5.65, "neighbours": 2, "spins": "opposed", "J_meV": -0.13}, {"pair": "Co–Co", "distance_Å": 5.71, "neighbours": 2, "spins": "opposed", "J_meV": -0.19}, {"pair": "Mn–Mn", "distance_Å": 2.85, "neighbours": 2, "spins": "half opposed", "J_meV": 4.9}, {"pair": "Mn–Mn", "distance_Å": 4.85, "neighbours": 4, "spins": "half opposed", "J_meV": 0.5}, {"pair": "Mn–Mn", "distance_Å": 5.6, "neighbours": 2, "spins": "parallel", "J_meV": -1.3}, {"pair": "Mn–Mn", "distance_Å": 5.62, "neighbours": 2, "spins": "opposed", "J_meV": -0.25}, {"pair": "Mn–Mn", "distance_Å": 5.65, "neighbours": 2, "spins": "opposed", "J_meV": -2.3}, {"pair": "Mn–Mn", "distance_Å": 5.71, "neighbours": 2, "spins": "opposed", "J_meV": -1.5}]}, "ground_state": {"method": "r²SCAN+U", "program": "dft", "energy_above_hull_meV_per_atom": 152, "magnetic_order": "antiferromagnetic"}, "notes_on_the_results": {"notes": ["They are fitted to E = −Σ J e·e over pairs of unit vectors, so a positive J favours parallel spins. There are 33 couplings, out to 7.5 Å, which take in those of longer bonds. Of the couplings, 18 are too small to tell from none, and taken as none. The fit has no separate term for 6 bonds within that reach, the shortest at 6.27 Å, so their couplings are either missing or taken in by others. The fit misses the energies by 0.13 meV per spin, where those energies span 31 meV per spin.", "All of one atom's couplings add up to: Co +18.7, Mn +28.5 meV. In such a sum each counts as positive where it favours this order. In the model, parallel spins lie 4.9 meV per spin above this order, with the structure held.", "Cooled in UppASD, the model ends in a spiral or canted state, 0.98 meV per spin below this order. That gain is 7.7% of the cooled state's energy. In that state the Co–Mn pairs at 2.83 Å that are parallel in this order have a mean cosine of −0.17, and the Mn–Mn pairs at 2.85 Å that are opposed in this order have a mean cosine of +0.27.", "In a classical Monte Carlo (UppASD) the cooled state orders at 46 K, against 100 K in mean field. Since that state isn't the collinear order that was calculated, neither of its temperatures is given as a value.", "With the same couplings, quantum spins that all had one S would have mean-field and Curie–Weiss temperatures (S + 1)/S times as large as these classical ones. But the model's moments differ in size, and if the real spins do too, no such factor holds.", "The remaining notes are on the crystal's structure and ground state.", "The crystal's relaxation began in space group Imma with 12 atoms in the primitive cell, and didn't keep that symmetry.", "Another structure of this formula, one from the Materials Project in space group Cmmm, lies 48 meV per atom below the crystal."]}, "run_times": {"this_property": ["r²SCAN+U single point, 6 runs (24 atoms, 32 k-points, spin-polarised): 28 s to 1.8 min each on 4 vCPUs (Intel Xeon), summing to 7.2 min.", "r²SCAN+U single point, 55 runs (spin-polarised): from 11 s to 2.0 min (both of those: 48 atoms, 16 k-points) on 16 vCPUs, summing to 37 min.", "UppASD, classical Heisenberg Monte Carlo temperature scan with the model's ground state (8 spins and 84 couplings per cell, supercells of some thousands of spins): 27 s on 16 vCPUs (Intel Xeon).", "Together these used 10 vCPU-hours."]}}